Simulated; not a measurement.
{"formula": "SrCa2YbSb2O", "space_group": "I4mm", "property": "optical response and colour of a metal", "method": {"name": "r²SCAN+rVV10", "program": "dft", "known_error": "In our tests on 21 metals, its reflectance near 633 nm missed the measured one by 4 percentage points in the median, but by 19 to 28 in copper, TiN and AuAl₂, and in an earlier test by 38 in VN."}, "notes": ["The spectrum is that of independent particles, without local fields or spin–orbit coupling. The free electrons' damping isn't calculated, but taken as 0.1 eV. The transitions between bands are smeared by 0.1 eV, and their lifetimes, which would smooth peaks and dips, are left out.", "A reflectance is a flat surface's at normal incidence, and the colour is that of its mirror reflection in daylight. They and ε are means over polarisations. The film is free-standing and has that mean ε, and the sunlight is AM1.5G. The sphere is far smaller than the wavelength, and a value for a range is a mean over photon energy.", "Correlation, which makes the electrons of a narrow f band heavier, is left out, so the real plasma energies are probably lower. r²SCAN+rVV10 misplaces the f levels of Yb, so the transitions from or to them are unreliable.", "The remaining notes are on the crystal's structure and ground state.", "r²SCAN binds trivalent Yb too weakly, by about 0.6 eV for each Yb atom beyond its usual error, and divalent YbCl₂ by 0.4, in our tests against measurement."], "caution": "Some of these results are doubtful; see the notes after them.", "values": {"unscreened_plasma_energy_of_free_electrons_eV": null, "polarisation_of_plasmon_and_onset": "none, as they are those of the mean ε", "lowest_plasmon_eV": null, "interband_onset_eV": null, "reflectance_percent": {"450 nm": 33, "550 nm": 30, "633 nm": 27, "650 nm": 27}, "permittivity_at_633_nm": {"ε1": 9.7, "ε2": 2.5}, "interband_ε2": {"0.5 eV": 3.0, "0.75 eV": 2.7, "1 eV": 4.4, "1.25 eV": 2.5, "1.5 eV": 1.8, "2 eV": 2.6, "3 eV": 9.4, "5 eV": 7.7}, "colour_CIELAB": {"L*": 61, "a*": 0, "b*": -5, "C*": 5}, "sunlight_absorbed_by_an_opaque_piece_percent": 72, "daylight_through_a_10_nm_film_percent": 60, "width_of_hyperbolic_range_eV": 0.0, "absorption_of_a_small_sphere_in_water_um2_per_um3": {"400 to 700 nm": 5.3, "700 to 1350 nm": 2.5}, "mean_interband_ε2_from_800_to_2500_nm": 2.9}, "structure": {"cell": {"a": 4.696, "c": 16.609}, "sites": [["Sr", "2a", 0, 0, 0], ["Ca", "4b", 0, 0.5, 0.1738], ["Yb", "2a", 0, 0, 0.3309], ["Sb", "2a", 0, 0, 0.5351], ["Sb", "2a", 0, 0, 0.8074], ["O", "2a", 0, 0, 0.1863]], "relaxed_in": "r²SCAN+rVV10", "starting_structure": "a calculated one from the Open Quantum Materials Database"}, "ground_state": {"method": "r²SCAN+rVV10", "program": "dft", "energy_above_hull_meV_per_atom": 26, "magnetic_order": "none"}, "notes_on_the_results": {"notes": ["In this method it is a semimetal, whose few free carriers depend on how the Fermi level is smeared. Their plasma energy comes out about 0.4 eV (0.5 across c and 0.2 along c), which is too rough to count as a value, and the plasmon gets none either.", "Up to 8 eV, the mean ε₂ of the transitions between bands has local peaks of 4.4 at 1.0 eV, 14 at 3.3 eV and 10 at 4.6 eV. It is already over 1 at 0.3 eV, the lowest energy that is looked at, so no onset is given.", "At 633 nm, depending on the polarisation, it reflects 28% across c and 26% along c, a contrast of 2 points.", "Between 0.5 and 5 eV, a small sphere of it in water absorbs with its most prominent peak at 1.12 eV, where its cross-section for each volume is 3.5 μm² per μm³ and ε is 7.0 + 3.8i for the polarisation that absorbs most. By 5 eV that cross-section has risen further, to 51. The sphere's plasmon needs ε₁ near −3.5 and a small ε₂.", "From 5.24 eV to 6.19 eV, ε₁ is negative for one polarisation and positive for another, and that is the widest of several such stretches. But to count as hyperbolic it has to be larger in size than ε₂ in both, and no such range is 0.05 eV wide. Within that stretch it comes nearest at 5.68 eV, where ε is −2.3 + 7.0i across c and 1.2 + 5.7i along c.", "The remaining notes are on the crystal's structure and ground state.", "r²SCAN puts ytterbium's filled 4f states too high, which often closes a gap. In that functional the crystal's electrons nearly fill whole bands, so the real one may well be a semiconductor.", "Spin–orbit coupling takes the ground state's density of states at the Fermi level from 0.10 to 0.30 per eV per atom."]}, "run_times": {"this_property": ["r²SCAN+rVV10 single point with independent-particle optics (7 atoms, 400 k-points, 200-point k-mesh for the optics, 117 bands, k·p interpolation between the k-points): 71 s on 4 vCPUs (Intel Xeon)."]}}